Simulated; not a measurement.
{"formula": "YAgTe2O8", "space_group": "I-4", "property": "lattice thermal conductivity", "of": {"temperature_K": 600}, "method": {"name": "the phonons' Boltzmann equation with three-phonon, four-phonon and isotope scattering, and wave-like tunnelling between branches, on forces from r²SCAN", "program": "The DFT code, phono3py 4.13 and FourPhonon 1.3, with our own scripts for the force constants", "known_error": "In our test of r²SCAN near 300 K on 7 crystals with such strongly damped phonons, it was typically a factor of 1.4 from the measured value, and mostly too low."}, "notes": ["The crystal is taken as perfectly ordered, and any mixing of its elements on one kind of site, as in a solid solution, would usually lower the conductivity, and greatly if their masses differ widely.", "The conductivity is a mean over directions, for the perfect lattice as it is at 0 K, whether or not that survives to this temperature.", "The force constants were fitted to the forces in 118 randomly displaced supercells, with Born charges found by perturbation theory with r²SCAN.", "The strongest bonds set the cubic forces' share, which says little of a loosely held atom.", "The carriers' medians are weighted by the heat that each mode carries, and that of the free path needn't be the product of the other two. These medians follow whichever modes still carry the heat, so more scattering can raise them.", "Branches are counted from the lowest at each wavevector.", "The phonons' mesh has 810 wavevectors, and a listed mode's share of the heat is that of all its equivalent wavevectors together. The modes nearest Γ also stand for the longer waves that the mesh misses, so their shares, and those of the lowest frequencies, depend on the mesh.", "Tunnelling between branches is in the conductivity, and is left out of the shares of the heat and of the medians.", "An element's sites are numbered in the order in which the structure lists them.", "Wavevectors q are in the reciprocal axes of the conventional cell.", "The values leave out spin–orbit coupling.", "The remaining notes are on the crystal's structure and ground state.", "r²SCAN puts Cu's and Ag's filled d levels too high, so such a compound's gap is typically 0.8 to 1.5 eV too narrow, and can close."], "caution": "Some of these results are doubtful; see the notes after them.", "structure": {"cell": {"a": 5.269, "c": 11.385}, "sites": [["Ag", "2a", 0, 0, 0], ["Y", "2c", 0, 0.5, 0.25], ["Te", "2b", 0, 0, 0.5], ["Te", "2d", 0, 0.5, 0.75], ["O", "8g", 0.1568, 0.2462, 0.4113], ["O", "8g", 0.1779, 0.7422, 0.831]], "relaxed_in": "r²SCAN", "starting_structure": "a calculated one from the Alexandria database"}, "values": {"conductivity_W_per_m_K": 1.4, "conductivity_by_axis_W_per_m_K": {"a": 1.5, "b": 1.5, "c": 1.2}, "isotopically_pure_conductivity_W_per_m_K": 1.4, "conductivity_in_100_nm_grains_W_per_m_K": 1.3, "conductivity_by_axis_within_one_100_nm_grain_W_per_m_K": {"a": 1.4, "b": 1.4, "c": 1.1}, "frequency_below_which_heat_is_carried_in_100_nm_grains_cm-1": {"50%": 54, "90%": 248}, "percent_of_heat_by_the_lowest_three_branches_in_100_nm_grains": 66, "lattice_thermal_diffusivity_mm2_per_s": 0.47, "isochoric_heat_capacity_MJ_per_m3_K": 2.92, "heat_carriers": {"median_free_path_nm": 5.8, "median_speed_km_per_s": 2.2, "median_lifetime_ps": 2.3, "percent_of_heat_capacity_that_carries_half_the_heat": 0.78}, "frequency_below_which_heat_is_carried_cm-1": {"50%": 50, "90%": 233}, "percent_of_heat_by_frequency_cm-1": {"0 to 50": 48, "50 to 100": 26, "100 to 150": 9, "150 to 200": 5, "200 to 250": 4, "250 to 300": 3, "300 to 350": 3, "over 350": 3}, "percent_of_heat_by_branch": {"1": 17, "2": 27, "3": 26, "4": 2, "5": 1, "6": 2, "7 to 36": 24}, "modes_that_carry_the_most_heat": [{"branch": 3, "at": "q = (1/9, 0, 0)", "equivalent_wavevectors": 4, "frequency_cm-1": 37, "speed_km_per_s": 5.2, "lifetime_ps": 8.1, "percent_of_heat": 6.7}, {"branch": 3, "at": "q = (1/9, 0, 1/5)", "equivalent_wavevectors": 8, "frequency_cm-1": 43, "speed_km_per_s": 4.7, "lifetime_ps": 4.2, "percent_of_heat": 4.5}, {"branch": 3, "at": "q = (0, 0, 1/5)", "equivalent_wavevectors": 2, "frequency_cm-1": 27, "speed_km_per_s": 4.5, "lifetime_ps": 14, "percent_of_heat": 3.3}, {"branch": 2, "at": "q = (1/9, 0, 1/5)", "equivalent_wavevectors": 8, "frequency_cm-1": 24, "speed_km_per_s": 2.6, "lifetime_ps": 9.7, "percent_of_heat": 3.1}, {"branch": 2, "at": "q = (1/9, 0, 0)", "equivalent_wavevectors": 4, "frequency_cm-1": 18, "speed_km_per_s": 2.8, "lifetime_ps": 11, "percent_of_heat": 2.7}, {"branch": 2, "at": "q = (1/9, 1/9, 0)", "equivalent_wavevectors": 4, "frequency_cm-1": 25, "speed_km_per_s": 2.9, "lifetime_ps": 12, "percent_of_heat": 2.6}, {"branch": 3, "at": "q = (1/9, 1/9, 1/5)", "equivalent_wavevectors": 8, "frequency_cm-1": 54, "speed_km_per_s": 4.3, "lifetime_ps": 2.5, "percent_of_heat": 2.0}, {"branch": 1, "at": "q = (1/9, 0, 1/5)", "equivalent_wavevectors": 8, "frequency_cm-1": 20, "speed_km_per_s": 2.4, "lifetime_ps": 7.2, "percent_of_heat": 2.0}], "heat_capacity_weighted_anharmonic_linewidth_percent_of_frequency": 6.0, "cubic_forces_at_classical_thermal_displacements_percent_of_harmonic": 23, "four_phonon_percent_of_heat_carrying_phonons_scattering": 11, "tunnelling_percent_of_conductivity": 39}, "ground_state": {"method": "r²SCAN", "program": "dft", "energy_above_hull_meV_per_atom": 75, "magnetic_order": "none"}, "notes_on_the_results": {"notes": ["The conductivity would be 8% higher without four-phonon scattering, and unchanged in the relaxation-time approximation.", "Our own correction for the longest sound waves, which phono3py's mesh samples poorly, gives 8% of the conductivity.", "The grains' walls are taken to scatter every phonon. The conductivity in grains includes 0.54 W/(m K) of tunnelling, which was calculated again with the walls' scattering added to the modes' widths. The values by axis within one grain include tunnelling.", "Tunnelling isn't calculated again for the mean values without four-phonon scattering and with one isotope of each element, but is held at 0.54 W/(m K).", "By the fitted force constants, the lowest optical mode at Γ is 82 cm⁻¹, moving the atoms mostly along c, with 46% of its kinetic energy on Te (23% on Te2 and 23% on Te1), 26% on Ag, 18% on Y and 11% on O; and the lowest mode of the waves that double the cell, at the zone-boundary point q = (0, 0, 1), is 50 cm⁻¹, moving the atoms mostly perpendicular to c, with 50% of its kinetic energy on Te (31% on Te2 and 19% on Te1), 18% on Y, 17% on O and 15% on Ag. A mode can be low because its atoms are heavy, so these shares needn't show which atom is held most loosely.", "At 600 K its phonons are strongly damped. Heat then also shifts their frequencies, which is left out, and can change the value by a third or more.", "A separate calculation of its harmonic spectrum, by frozen waves, found no imaginary mode at its own wavevectors."]}, "run_times": {"this_property": ["Drawing of randomly displaced supercells: 2 s on 4 vCPUs (AMD EPYC).", "r²SCAN single point, 112 runs: from 6 s (48 atoms, 12 k-points) to 32 s (60 atoms, 24 k-points) on 16 vCPUs, summing to 22 min.", "r²SCAN single point, 10 runs (36 atoms, 16 k-points): 23 to 29 s each on 4 vCPUs, summing to 4.2 min.", "r²SCAN DFPT permittivity and Born charges with their ground state (12 atoms, 144 k-points, further k-points of its own for the field's response): 29 s on 16 vCPUs (Intel Xeon).", "phono3py and FourPhonon, phonon Boltzmann transport with three-phonon scattering and randomly sampled four-phonon processes, after a fit of force constants to given forces (12 atoms, 810 three-phonon q-points): 3.8 min on 16 vCPUs (AMD EPYC).", "Together these used 7.4 vCPU-hours."]}}